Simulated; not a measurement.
{"formula": "MgCdSi2P4", "space_group": "I-4", "property": "point defect", "of": {"defect": "Mg vacancy"}, "method": {"name": "HSE06 supercell at one k-point, with the atoms held where r²SCAN left them after a search in PBEsol, and corrected for its size", "program": "VASP 6.6.1, with our DFT code for the band gap and the permittivities, and pydefect 0.10.1 for the correction", "known_error": "This sort of defect wasn't checked systematically, but donors' levels deeper than 0.1 eV were 0.3 eV from measured ones on average, and anion vacancies' 0.5 eV; it binds localised holes less deeply than our study in r²SCAN, by up to 2 eV in the widest gaps."}, "notes": ["Charges from +4 to −2 were calculated, in a supercell of 48 atoms whose images lie 10.4 Å apart. There, at one mean-value k-point, away from Γ, VASP relaxed 33 defect structures with PBEsol, and then, with r²SCAN, the best at each charge that the defect held. A relaxation stops, often at its first step in the second functional, once it is predicted to gain under 4 meV more in the first or 8 meV in the second, and that gain is counted. One that runs out of steps may have up to 50 meV left. The size correction (after Kumagai and Oba) uses a static permittivity of 10.9 to 11.1 by axis.", "At a charge of 0 or above, the vacancy's holes can bond the anions around it in many ways. So further starting structures brought those anions together, or moved one towards the empty site. The most promising new structures, if any, were also relaxed in r²SCAN, and count where it finds them clearly lower. A still lower one isn't ruled out.", "The remaining notes are on the crystal's structure and ground state.", "The gap in r²SCAN is typically 20 to 30% too narrow, by our tests."], "caution": "Some of these results are doubtful; see the notes after them.", "structure": {"cell": {"a": 5.702, "c": 10.355}, "sites": [["Mg", "2a", 0, 0, 0], ["Cd", "2c", 0, 0.5, 0.25], ["Si", "2b", 0, 0, 0.5], ["Si", "2d", 0, 0.5, 0.75], ["P", "8g", 0.2056, 0.253, 0.6231]], "relaxed_in": "r²SCAN", "starting_structure": "a calculated one from the Open Quantum Materials Database"}, "values": {"host_band_gap_eV": 2.11, "stable_charges": null, "transition_levels": [{"charges": "+4/+3", "above_valence_band_eV": null, "below_conduction_band_eV": null}, {"charges": "+3/0", "above_valence_band_eV": null, "below_conduction_band_eV": null}, {"charges": "0/-1", "above_valence_band_eV": 0.6, "below_conduction_band_eV": 1.51}, {"charges": "-1/-2", "above_valence_band_eV": 0.91, "below_conduction_band_eV": 1.21}]}, "ground_state": {"method": "r²SCAN", "program": "our DFT code", "energy_above_hull_meV_per_atom": 0, "magnetic_order": "none"}, "notes_on_the_results": {"notes": ["VASP then ran HSE06 on eight of the defect's structures and on the perfect cell, with the atoms held. Those are the states that were stable in r²SCAN or might become so, and the hybrid hasn't tested any other charge. The valence-band top is the perfect cell's highest level, moved by r²SCAN's step from its k-point to the true top, and the gap of 2.1 eV is HSE06's by our DFT code.", "A hybrid can put a charge's structures and spins in another order than r²SCAN does, and tends to favour bonds between anions. So any other one that r²SCAN had relaxed was to be repeated too, if by r²SCAN's differences of energy it would come within 0.2 eV of being stable in HSE06, or within 0.8 eV where it has more such bonds than r²SCAN's choice. That added four runs, at a charge of +1 and 0, but none of them changes the stable states.", "The level (0/−1) lies 0.60 eV above the valence-band top and 1.51 eV below the conduction-band bottom. (−1/−2) lies 0.91 eV above the valence-band top and 1.21 eV below the conduction-band bottom.", "At a charge of −2, its 4 nearest P (at first 2.54 Å away) move about 0.15 Å inwards. At a charge of −1, with one unpaired electron and 47% of the atoms' spin on one P, its 4 nearest P (at first 2.54 Å away) move about 0.15 Å inwards. At a charge of 0, with two unpaired electrons and 63% of the atoms' spin on two P, its 4 nearest P (at first 2.54 Å away) move by up to 0.1 Å outwards and 0.2 Å inwards. At a charge of +3, with one unpaired electron and 52% of the atoms' spin on one Si, one P atom nearby moves 2.6 Å, into the empty site, and then has 3 P at 2.24 to 2.36 Å. At a charge of +4, one P atom nearby moves 2.6 Å, into the empty site, and then has 3 P at 2.24 to 2.35 Å.", "With self-interaction taken out, the study in r²SCAN traps a hole 0.92 eV from the valence-band top, at a charge of −1. Methods can differ by half an eV or more on such a carrier, even on one structure.", "Each charge's spin was chosen at a k-point that splits degenerate levels, and in PBEsol unless another came close there, so a higher one may be the true one. At a charge of +3 and +4 it has in effect become P on Mg's site beside a vacancy of P. No barrier to that change was calculated, so a plain vacancy may persist, with other levels. Only the nearest neighbours are listed, so longer bonds may be left out.", "The study in r²SCAN has these doubts, which the hybrid hasn't tested. With the Fermi level at the valence-band top, Si on Mg's site and a distant vacancy of Si together cost 1.3 eV less, so there this vacancy may turn into such a pair.", "Separate calculations, on this crystal or similar ones, suggest that, at a charge of +2, the vacancy may have a lower structure than this search found, in which an atom of another element has left its own site for the empty one. So the values that this is estimated to change most aren't given, and others may be off by some tenths of an eV. The other values and notes are for the structures that were found, which may persist behind a barrier that wasn't calculated."]}, "run_times": {"this_property": ["Our DFT code, r²SCAN single point (8 atoms, 4×4×4 k-mesh): 4 s on 4 vCPUs (AMD EPYC 9R05).", "Our DFT code, HSE06 single point with band energies (8 atoms, 4×4×4 k-mesh, bands at 2 k-points): 31 s on 16 vCPUs (AMD EPYC).", "Our DFT code, r²SCAN single point with band energies (8 atoms, 5×5×5 k-mesh, bands at 4 k-points): 8 s on 4 vCPUs (Intel Xeon 6975P-C).", "Our DFT code, r²SCAN DFPT Γ-point phonons, permittivity and Born charges with their ground state (8 atoms, 5×5×5 k-mesh, further k-points of its own for the field's response): 2.2 min on 4 vCPUs (Intel Xeon Platinum 8488C).", "pydefect, finite-size charge corrections, 49 runs: 1 to 4 s each on 4 vCPUs, summing to 1.9 min.", "Its runs, timed or not, include those on the perfect crystal, and the semilocal search for the defect's structures."]}}